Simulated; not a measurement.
{"formula": "La2Cu2AsO2Te", "space_group": "P4mm", "property": "electric field gradients and quadrupole couplings", "method": {"name": "r²SCAN", "program": "dft", "known_error": "In our tests on 74 crystals, 83 quadrupole couplings of various elements lay typically 10% from the measured ones, and within 25% four times in five, though small ones can be far off."}, "notes": ["The gradients are for atoms at rest. Vzz is the tensor's principal value of largest size. A coupling is the size of eQVzz/h, for the isotope's tabulated quadrupole moment Q (Stone, IAEA, INDC(NDS)-0833, 2021). A site's number counts its element's sites in the structure's order.", "Spin–orbit coupling is left out, which can move the gradients at and beside Te. In our tests it moved some heavy elements' by next to nothing, and Bi's in Bi₂Se₃ by over half."], "structure": {"cell": {"a": 4.074, "c": 9.37}, "sites": [["La", "1a", 0, 0, 0], ["La", "1b", 0.5, 0.5, 0.2615], ["Cu", "2c", 0.5, 0, 0.5915], ["As", "1a", 0, 0, 0.4496], ["O", "2c", 0.5, 0, 0.1261], ["Te", "1b", 0.5, 0.5, 0.7796]], "relaxed_in": "r²SCAN", "starting_structure": "a calculated one from the Open Quantum Materials Database"}, "values": {"sites": {"La1": {"Vzz_1e21_V_per_m2": 8.97, "asymmetry": 0.0, "isotope": "139La", "quadrupole_coupling_size_MHz": 44.7, "highest_NQR_line_MHz": 9.57}, "La2": {"Vzz_1e21_V_per_m2": 5.45, "asymmetry": 0.0, "isotope": "139La", "quadrupole_coupling_size_MHz": 27.1, "highest_NQR_line_MHz": 5.81}, "Cu": {"Vzz_1e21_V_per_m2": 1.28, "asymmetry": 0.34, "Vzz_axis": "along c", "isotope": "63Cu", "quadrupole_coupling_size_MHz": 6.83, "highest_NQR_line_MHz": 3.48}, "As": {"Vzz_1e21_V_per_m2": -12.5, "asymmetry": 0.0, "isotope": "75As", "quadrupole_coupling_size_MHz": 93.9, "highest_NQR_line_MHz": 46.9}, "O": {"Vzz_1e21_V_per_m2": 0.6, "asymmetry": 0.78, "isotope": "17O", "quadrupole_coupling_size_MHz": 0.372, "highest_NQR_line_MHz": 0.102}, "Te": {"Vzz_1e21_V_per_m2": -4.46, "asymmetry": 0.0}}}, "ground_state": {"method": "r²SCAN", "program": "dft", "energy_above_hull_meV_per_atom": 59, "magnetic_order": "none"}, "notes_on_the_results": {"notes": ["By Löwdin's projections, Cu's d orbitals hold 9.75 electrons, and dxy + dx²−y² − (dxz + dyz)/2 − dz² is +0.03, with z along the axis of Vzz. These counts move charge from anions to cations, so they compare only between sites with like neighbours, and to about 0.03 electron. A positive imbalance makes Vzz more positive, but uneven p orbitals, which aren't counted, often outweigh it.", "At La1, La2, As, O and Te, a coarser mesh of k-points may change the gradient by up to a quarter, or by 0.04 × 10²¹ V/m² where it is small."]}, "run_times": {"this_property": ["r²SCAN single point with electric field gradients (8 atoms, 2,352 k-points): 21 s on 16 vCPUs (AMD EPYC).", "r²SCAN single point with electric field gradients (8 atoms, 1,210 k-points): 48 s on 4 vCPUs (AMD EPYC).", "r²SCAN single point (8 atoms, 576 k-points): 33 s on 4 vCPUs (AMD EPYC).", "Together these used 11 vCPU-minutes."]}}